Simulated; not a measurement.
{"material": "amorphous Co₇₃Zr₁₅Ni₁₂", "nominal_atomic_percent": {"Co": 73.0, "Ni": 12.0, "Zr": 15.0}, "how_its_cells_were_made": "The learned potential PET-OMat-S 1.0 cooled 4 melts of about 100 atoms (starting temperature 1700 to 1800 K) at 13 to 14 K/ps, with its pressure corrected to DFT's, to 45% of their starting temperature, and then to 300 K in a few ps. VASP, in r²SCAN at one k-point, with collinear spin from a ferromagnetic start, then relaxed each glass's atoms and volume at 0 K. So fast a quench leaves more disorder than a real glass has, and the composition may really crystallise or unmix.", "cell": "Number 4 of 4. One cell's values scatter about the glass's.", "atoms_in_the_cell": {"Co": 74, "Ni": 12, "Zr": 15}, "structure": {"method": "A learned potential's quench, relaxed in r²SCAN by VASP.", "cubic_cell_side_angstrom": 10.816, "positions_angstrom": {"Co": [[0.29, 2.6, 6.49], [7.85, 2.93, 1.05], [2.12, 1.29, 5.57], [3.52, 8.77, 7.66], [4.26, 8.05, 5.53], [6.56, 4.53, 2.81], [6.4, 9.44, 4.07], [2.49, 2.45, 8.04], [0.64, 5.73, 9.68], [4.01, 6.26, 6.99], [2.33, 10.14, 1.31], [0.62, 2.53, 4.2], [5.7, 1.09, 4.31], [2.8, 3.89, 1.56], [0.53, 4.22, 7.99], [3.63, 1.2, 10.02], [6.73, 0.42, 2.2], [8.3, 2.12, 9.14], [0.09, 7.68, 5.0], [1.33, 0.45, 3.19], [7.5, 7.73, 0.71], [5.86, 8.79, 1.96], [9.41, 6.61, 10.53], [7.3, 0.19, 8.6], [6.53, 3.54, 8.73], [4.16, 3.48, 10.08], [8.56, 4.4, 9.68], [3.62, 8.25, 1.14], [9.71, 1.1, 2.97], [8.1, 9.85, 6.71], [5.52, 7.7, 8.08], [10.6, 0.51, 5.21], [8.65, 8.75, 4.75], [9.29, 9.02, 10.7], [5.37, 8.16, 10.35], [5.22, 10.2, 9.15], [2.78, 5.49, 10.76], [3.16, 9.53, 9.97], [0.63, 5.04, 1.07], [9.61, 7.65, 1.96], [8.35, 9.55, 2.39], [10.45, 9.37, 6.69], [5.24, 5.78, 5.01], [1.69, 8.52, 2.98], [5.34, 3.46, 4.64], [2.94, 2.43, 3.57], [0.78, 0.55, 7.45], [3.92, 4.88, 3.36], [9.69, 10.39, 8.81], [9.06, 7.43, 6.61], [4.94, 5.59, 9.18], [2.82, 1.55, 1.28], [1.33, 9.26, 8.48], [3.09, 0.21, 7.83], [2.34, 6.62, 4.57], [6.32, 4.18, 0.03], [9.27, 2.52, 5.02], [7.62, 8.57, 8.81], [7.11, 6.29, 9.71], [10.55, 2.23, 8.85], [10.11, 3.26, 0.14], [4.65, 3.89, 7.37], [4.23, 1.79, 6.03], [4.29, 7.54, 3.33], [2.71, 4.83, 8.52], [3.17, 7.22, 9.34], [5.08, 1.69, 8.26], [4.77, 10.62, 0.77], [9.57, 5.82, 8.18], [0.76, 2.5, 1.83], [10.44, 9.62, 3.74], [9.24, 1.07, 7.05], [8.01, 5.45, 1.14], [6.21, 1.5, 10.41]], "Ni": [[8.09, 0.31, 4.56], [6.97, 9.96, 0.04], [6.73, 7.92, 6.01], [1.47, 4.51, 3.41], [10.16, 8.01, 8.75], [2.43, 6.35, 2.15], [0.25, 6.43, 3.09], [10.77, 10.0, 1.53], [8.93, 3.61, 7.32], [7.69, 4.4, 4.9], [7.48, 2.38, 3.43], [1.66, 3.26, 10.27]], "Zr": [[1.96, 9.55, 5.55], [10.22, 5.16, 5.51], [3.96, 10.4, 3.32], [1.04, 7.9, 0.27], [6.97, 2.21, 6.37], [7.45, 6.83, 3.6], [9.5, 4.08, 2.75], [2.62, 4.1, 5.76], [5.14, 2.54, 1.91], [1.08, 0.53, 10.19], [7.01, 5.57, 7.06], [5.44, 10.21, 6.47], [5.08, 6.0, 1.19], [1.33, 6.89, 7.27], [8.95, 0.75, 0.44]]}}, "density": {"method": "The volume that VASP's r²SCAN gave after the learned potential's quench.", "known_error": "Against 31 measured amorphous metals it was 3% high on average, and its root-mean-square error in a change was 9%.", "g_per_cm3": 8.44}}